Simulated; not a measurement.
{"molecule": "PdCp2", "what": "How bis(cyclopentadienyl)palladium ionises, takes up an electron and breaks into ions, in the gas", "formula": "C10H10Pd", "ligands": {"Cp": "cyclopentadienyl"}, "about": "Each species is calculated as one molecule in vacuum, in its lowest form found. Molecules are chosen to fill series, and some have never been made.", "series": ["The ions of MCp2, in the gas", "The ions of PdCpX, in the gas", "The ions of PdX2, in the gas", "The ions of PdCp₂₋ₙ(allyl)ₙ, in the gas", "The ions of PdCp₂₋ₙHₙ, in the gas", "The ions of PdCp₂₋ₙFₙ, in the gas", "The ions of PdCp₂₋ₙ(OH)ₙ, in the gas", "Ions by the loss of Cp from MCp2, in the gas", "Ions by the loss of Cp from PdCpX, in the gas", "Ions by the loss of X from PdCpX, in the gas", "Ions by the loss of X from PdX2, in the gas"], "method": {"program": "PySCF 2.15.1, with density fitting. Our own code converges most of its orbitals, by direct minimisation, moves the atoms, and does some of its sums in a faster order.", "structures": "Relaxed in ωB97X-D3(BJ) and def2-TZVP (def2-SVP on C and H past 12 atoms), with core potentials beyond Kr, and with diffuse s and p functions for an anion. Differences of its forces gave the harmonic vibrations. Hirshfeld's charges and spins rest on spherical, spin-restricted Hartree–Fock atoms in their ground configurations, with fractional fillings.", "search": "A neutral's shapes, conformers and spins were searched with the learned potential OrbMol-v2, and then with DFT. Each ion was relaxed in its likely spins, first in def2-SVP, from the neutral's structure, from forms that the potential proposed and, with up to 8 atoms, from stretched and bent ones. It's the lowest form that any start reached, even if its bonds changed. Other isomers weren't searched for, and may lie lower.", "energies": "Differences of single points on those structures, with all electrons and scalar relativity (X2C), in x2c-TZVPPall with diffuse s, p and d functions (on H, x2c-TZVPall with a diffuse s). Each electronic state is the lowest found in ωB97X-D3(BJ), and the other methods start from it. Open shells are unrestricted, and so is a singlet where that was found to lower it. The main method is ωB97M-V, whose VV10 term is added after convergence, and B2GP-PLYP is a double hybrid. Each species has the spin that is lowest in ωB97M-V, unless all three other functionals put another lower. PBE0, and r²SCAN more so, tend to spread a hole or an extra electron too widely, which makes such ions too stable. An anion counts only if it holds its electron, in ωB97M-V and at its own structure, since the energy of one that doesn't depends on the basis.", "shared_terms": "Every method's value includes the same spin–orbit shift, from two-component X2C with Boettger's screening, in a split-valence basis, with 30% exact and 70% non-collinear Slater exchange, whose spin part is scaled where a transition metal's spin would otherwise change. In tests that scaling itself lowered a state by up to 0.14 eV (2% of an ionisation energy), and which states had it isn't recorded. The shift can also miss much of a degenerate level's lowering, which matters most in small radicals of heavy metals. Adiabatic values and thresholds are for 0 K, with the same unscaled zero-point energies. Vertical ones have none. An affinity is positive where the anion lies below the neutral.", "neutrals_whose_search_was_refined_in_PBE0-D3(BJ)_in_dft": ["PdCp2", "PdCp", "Cp"]}, "checks_against_measurements": ["On 24 measured vertical ionisation energies of transition metals' compounds (d⁰ and d¹⁰ halides and oxides, metallocenes and two carbonyls), ωB97M-V is off by a mean of 0.22 eV (2.3%), which passes the limit of 5% that was set beforehand, as do its trends. It had no case like this one, so this counts as unchecked.", "On 23 measured adiabatic ionisation energies of transition metals' compounds (small oxides, carbonyls, Cp compounds and three monofluorides), ωB97M-V is off by a mean of 0.22 eV (2.9%), which passes the limit of 5% that was set beforehand, as do its trends. It had no case like this one, so this counts as unchecked.", "On 36 measured adiabatic electron affinities of transition metals' compounds (mostly oxides and carbonyls, with only two halides), ωB97M-V is off by a mean of 0.20 eV (9.8%), which passes the limit of 12% that was set beforehand, as do its trends. It had no case like this one, so this counts as unchecked.", "On 14 measured vertical detachment energies (two thirds of them of metal halides' closed-shell anions), ωB97M-V is off by a mean of 0.13 eV (2.7%), but that is too few to judge. It gave no value for 1 more. Its mean signed error is -2.0%, and its largest is 0.22 eV. Its differences between related molecules are 17% off, and 5 of the 5 that are clearly not zero have the right sign. The other methods' mean errors are PBE0-D3(BJ) 11.1% on 14, r²SCAN-D4 15.0% on 14, B2GP-PLYP-D3(BJ) 5.4% on 14, CCSD(T) 1.2% on 14.", "On 16 measured thresholds of dissociative ionisation (of halomethanes, three hydrides and three carbonyls), ωB97M-V is off by a mean of 0.25 eV (2.1%), which passes the limit of 3% that was set beforehand, as do its trends. It had no case like this one, so this counts as unchecked.", "Vertical affinities and the other thresholds have no check of their own."], "check_of_the_search": "120 of these molecules, of up to 25 atoms, were drawn at random and calculated again from other starts, with twice the search. Of 63 main-group ones, 59 kept their ionisation energies and adiabatic affinity within 0.05 eV (about 0.5% of an ionisation energy), and in 1 a value changed by over 0.2 eV or only one search found the ion. Of 57 with a transition metal, 54 kept their ionisation energies and adiabatic affinity within 0.05 eV (about 0.5% of an ionisation energy), and in none a value changed by over 0.2 eV or only one search found the ion.", "check_in_a_second_code": "Psi4 1.11 repeated ωB97M-V's single points for 56 small molecules drawn at random, from its own first guess and with no search for the electronic state. Of 99 adiabatic ionisation energies and affinities, 88 agree within 0.02 eV (about 0.2% of an ionisation energy, or 1% of an affinity), and 9 differ by over 0.1 eV. In 8 of those Psi4's total energies are the higher, as they would be if it stopped in a higher state. The median difference is 0.3 meV. ", "doubts": ["Some of these results are doubtful; see the notes after them."], "ionisation": {"vertical_ionisation_energy": {"eV": {"ωB97M-V": 6.31, "PBE0-D3(BJ)": 6.14, "r²SCAN-D4": 6.02, "B2GP-PLYP-D3(BJ)": 5.84}, "agreement": "They agree on its sign, and span 0.47 eV (7% of ωB97M-V's).", "of_which_eV": {"spin–orbit": -0.04}}, "adiabatic_ionisation_energy": {"eV": {"ωB97M-V": 6.03, "PBE0-D3(BJ)": 5.9, "r²SCAN-D4": 5.87, "B2GP-PLYP-D3(BJ)": 5.63}, "agreement": "They agree on its sign, and span 0.40 eV (7% of ωB97M-V's).", "of_which_eV": {"zero-point": 0.04, "spin–orbit": 0.0}}, "the_ion's_relaxation_from_the_neutral's_structure_in_ωB97M-V_eV": -0.37, "the_orbital_that_is_emptied_in_ωB97M-V": {"percent_on": {"C 2p": 68, "Pd 4d": 32}, "rms_radius_Å": 2.2, "without_that_electron_it_is_a": "doublet"}}, "attachment": {"vertical_electron_affinity": {"eV": {"ωB97M-V": 0.72, "PBE0-D3(BJ)": 0.54, "r²SCAN-D4": 0.45, "B2GP-PLYP-D3(BJ)": 0.59}, "agreement": "They agree on its sign, and span 0.27 eV (38% of ωB97M-V's).", "of_which_eV": {"spin–orbit": 0.06}}, "adiabatic_electron_affinity": {"the_ion_is": "rearranged", "eV": {"ωB97M-V": 1.42, "PBE0-D3(BJ)": 1.38, "r²SCAN-D4": 1.36, "B2GP-PLYP-D3(BJ)": 1.37}, "agreement": "They agree on its sign, and span 0.06 eV (4% of ωB97M-V's).", "of_which_eV": {"zero-point": 0.08, "spin–orbit": 0.0}}, "anion's_vertical_detachment_energy": {"the_ion_is": "rearranged", "eV": {"ωB97M-V": 2.28, "PBE0-D3(BJ)": 2.01, "r²SCAN-D4": 1.87, "B2GP-PLYP-D3(BJ)": 2.04}, "agreement": "They agree on its sign, and span 0.41 eV (18% of ωB97M-V's)."}, "the_ion's_relaxation_from_the_neutral's_structure_in_ωB97M-V_eV": -0.68, "the_extra_electron's_orbital_in_the_relaxed_anion_in_ωB97M-V": {"percent_on": {"C 2p": 59, "Pd 4d": 40}, "rms_radius_Å": 2.3, "note": "One of the two states is a broken-symmetry singlet, which can make this orbital too local.", "without_that_electron_it_is_a": "singlet"}, "notes": ["PdCp2⁻ has 2 stretched or broken Pd–C bonds (3.02, 3.03 Å).", "A spectrum is unlikely to show the adiabatic value, since that form is so unlike the neutral, and a barrier may lie between them.", "In the search's def2-SVP, the lowest form with the neutral's bonds is a quartet 2.9 eV higher, which may not be a minimum."]}, "breaking": {"a_threshold_is": "The least energy that an electron has to bring, for two parts at rest in their lowest forms. An ion can appear later than that, since no barrier or rate of breaking is calculated, and attachment happens only at the molecule's resonances, which aren't calculated either. A negative threshold means that the step gives out energy. To break a bond into neutrals or an ion pair, an electron usually has to excite the molecule first, which can take several eV more than the energy given. Only the breaks that are listed were calculated, and another, such as one within a ligand or the loss of H2 or HX, may need less.", "breaks": [{"parts": [{"species": "PdCp", "name": "(cyclopentadienyl)palladium", "spins": {"PdCp": "doublet", "PdCp⁺": "triplet", "PdCp⁻": "singlet"}, "in_ωB97M-V_eV": {"adiabatic ionisation energy": 6.98, "adiabatic electron affinity, to PdCp⁻ (rearranged)": 1.21}, "notes": ["PdCp⁻ has 2 stretched or broken Pd–C bonds (3.37 Å).", "In the search's def2-SVP, the lowest form with the neutral's bonds is a singlet 0.2 eV higher, which may not be a minimum."]}, {"species": "Cp", "name": "cyclopentadienyl radical", "spins": {"Cp": "doublet", "Cp⁺": "triplet", "Cp⁻": "singlet"}, "in_ωB97M-V_eV": {"adiabatic ionisation energy": 8.32, "adiabatic electron affinity": 1.78}}], "thresholds": [{"bond dissociation energy at 0 K": "PdCp2 → PdCp + Cp", "eV": {"ωB97M-V": 2.31, "PBE0-D3(BJ)": 2.49, "r²SCAN-D4": 2.71, "B2GP-PLYP-D3(BJ)": 2.67}, "agreement": "They agree on its sign, and span 0.40 eV (17% of ωB97M-V's).", "of_which_eV": {"zero-point": -0.19, "spin–orbit": -0.02}}, {"dissociative ionisation": "e⁻ + PdCp2 → PdCp⁺ + Cp + 2 e⁻", "eV": {"ωB97M-V": 9.3, "PBE0-D3(BJ)": 9.32, "r²SCAN-D4": 9.43, "B2GP-PLYP-D3(BJ)": 9.43}, "agreement": "They agree on its sign, and span 0.13 eV (1% of ωB97M-V's).", "of_which_eV": {"zero-point": -0.11, "spin–orbit": 0.0}, "dissociation_energy_of_PdCp2⁺_into_these_in_ωB97M-V_eV": 3.27}, {"dissociative ionisation": "e⁻ + PdCp2 → PdCp + Cp⁺ + 2 e⁻", "eV": {"ωB97M-V": 10.63, "PBE0-D3(BJ)": 10.73, "r²SCAN-D4": 10.91, "B2GP-PLYP-D3(BJ)": 10.85}, "agreement": "They agree on its sign, and span 0.28 eV (3% of ωB97M-V's).", "of_which_eV": {"zero-point": -0.11, "spin–orbit": -0.02}, "dissociation_energy_of_PdCp2⁺_into_these_in_ωB97M-V_eV": 4.61}, {"dissociative attachment": "e⁻ + PdCp2 → PdCp⁻ (rearranged) + Cp", "eV": {"ωB97M-V": 1.11, "PBE0-D3(BJ)": 1.2, "r²SCAN-D4": 1.35, "B2GP-PLYP-D3(BJ)": 1.15}, "agreement": "They agree on its sign, and span 0.24 eV (22% of ωB97M-V's).", "of_which_eV": {"zero-point": -0.21, "spin–orbit": 0.01}, "dissociation_energy_of_PdCp2⁻_into_these_in_ωB97M-V_eV": 2.53}, {"dissociative attachment": "e⁻ + PdCp2 → PdCp + Cp⁻", "eV": {"ωB97M-V": 0.53, "PBE0-D3(BJ)": 0.76, "r²SCAN-D4": 1.03, "B2GP-PLYP-D3(BJ)": 0.83}, "agreement": "They agree on its sign, and span 0.50 eV (94% of ωB97M-V's).", "of_which_eV": {"zero-point": -0.19, "spin–orbit": -0.02}, "dissociation_energy_of_PdCp2⁻_into_these_in_ωB97M-V_eV": 1.95}, {"ion pair": "e⁻ + PdCp2 → PdCp⁺ + Cp⁻ + e⁻", "eV": {"ωB97M-V": 7.51, "PBE0-D3(BJ)": 7.59, "r²SCAN-D4": 7.74, "B2GP-PLYP-D3(BJ)": 7.59}, "agreement": "They agree on its sign, and span 0.23 eV (3% of ωB97M-V's).", "of_which_eV": {"zero-point": -0.11, "spin–orbit": 0.0}}]}], "notes": ["In ωB97M-V the lowest dissociative ionisation here is e⁻ + PdCp2 → PdCp⁺ + Cp + 2 e⁻, at 9.30 eV. It's the lowest in the other methods too.", "In ωB97M-V the lowest dissociative attachment here is e⁻ + PdCp2 → PdCp + Cp⁻, at 0.53 eV. It's the lowest in the other methods too."]}, "structures": [{"species": "PdCp2", "spin": "triplet", "⟨S²⟩_in_ωB97M-V": 2.01, "spins_relaxed": ["singlet", "triplet"], "electronic_energies_of_other_low_spins_over_this_one_eV": {"singlet": {"ωB97M-V": 0.07, "PBE0-D3(BJ)": 0.07, "r²SCAN-D4": 0.1, "B2GP-PLYP-D3(BJ)": -0.18}}, "in_ωB97X-D3(BJ)": {"parts": [{"part": "Pd", "count": 1, "Hirshfeld_charge_e": 0.68, "Hirshfeld_spin": 0.99}, {"part": "Cp", "count": 2, "distances_Å": {"Pd–C": [2.367, 2.367, 2.367, 2.368, 2.368]}, "Hirshfeld_charge_e": -0.34, "Hirshfeld_spin": 0.51}], "angles_degrees": {"Cp–Pd–Cp": [180]}, "zero_point_energy_eV": 4.534, "atoms_Å": "Pd 0.000 0.000 0.000; C 1.626 0.041 -1.720; C 2.204 0.651 -0.568; C 2.299 -0.339 0.454; C 1.780 -1.560 -0.066; C 1.363 -1.326 -1.409; H 1.432 0.529 -2.675; H 2.529 1.688 -0.488; H 2.709 -0.190 1.453; H 1.723 -2.510 0.466; H 0.933 -2.065 -2.085; C -1.504 1.664 0.757; C -1.410 0.673 1.778; C -1.930 -0.548 1.256; C -2.345 -0.311 -0.087; C -2.082 1.056 -0.396; H -1.199 2.707 0.847; H -1.022 0.825 2.785; H -2.010 -1.492 1.794; H -2.796 -1.043 -0.757; H -2.298 1.553 -1.342"}}, {"species": "PdCp2⁺", "spin": "doublet", "⟨S²⟩_in_ωB97M-V": 0.76, "spins_relaxed": ["doublet", "quartet"], "starts_relaxed": {"by the learned potential": 28, "by DFT": 3}, "in_ωB97X-D3(BJ)": {"parts": [{"part": "Pd", "count": 1, "Hirshfeld_charge_e": 0.78, "Hirshfeld_spin": 0.43}, {"part": "Cp", "count": 2, "distances_Å": {"Pd–C": [2.211, 2.247, 2.249, 2.29, 2.29]}, "Hirshfeld_charge_e": 0.11, "Hirshfeld_spin": 0.29}], "angles_degrees": {"Cp–Pd–Cp": [180]}, "zero_point_energy_eV": 4.574, "atoms_Å": "Pd 0.000 0.000 0.000; C -0.323 -2.110 0.829; C 0.584 -1.352 1.649; C 1.789 -1.108 0.901; C 1.562 -1.565 -0.415; C 0.247 -2.185 -0.461; H -1.300 -2.486 1.130; H 0.428 -1.101 2.699; H 2.680 -0.599 1.268; H 2.259 -1.501 -1.251; H -0.196 -2.660 -1.337; C -1.775 1.102 -0.935; C -1.590 1.548 0.390; C -0.280 2.174 0.481; C 0.325 2.123 -0.795; C -0.551 1.368 -1.648; H -2.650 0.589 -1.333; H -2.309 1.468 1.206; H 0.135 2.642 1.374; H 1.307 2.510 -1.064; H -0.366 1.130 -2.696"}}, {"species": "PdCp2⁻", "spin": "doublet", "⟨S²⟩_in_ωB97M-V": 0.76, "spins_relaxed": ["doublet", "quartet"], "starts_relaxed": {"by the learned potential": 24, "by DFT": 4}, "in_ωB97X-D3(BJ)": {"parts": [{"part": "Pd", "count": 1, "Hirshfeld_charge_e": 0.56, "Hirshfeld_spin": 0.64}, {"part": "Cp", "count": 1, "distances_Å": {"Pd–C": [2.227, 2.373, 2.611, 2.889, 3.018]}, "Hirshfeld_charge_e": -0.78, "Hirshfeld_spin": 0.18}, {"part": "Cp", "count": 1, "distances_Å": {"Pd–C": [2.233, 2.356, 2.638, 2.876, 3.03]}, "Hirshfeld_charge_e": -0.78, "Hirshfeld_spin": 0.18}], "angles_degrees": {"Cp–Pd–Cp": [180]}, "zero_point_energy_eV": 4.453, "atoms_Å": "Pd 0.000 0.000 0.000; C -1.776 0.674 -1.162; C -1.523 -0.387 -2.085; C -0.494 0.035 -2.977; C -0.060 1.306 -2.576; C -0.821 1.707 -1.429; H -2.612 0.732 -0.461; H -2.078 -1.327 -2.138; H -0.060 -0.571 -3.777; H 0.759 1.877 -3.022; H -0.797 2.693 -0.960; C 1.465 -1.255 1.125; C 1.773 0.079 1.549; C 0.953 0.369 2.688; C 0.126 -0.736 2.937; C 0.402 -1.728 1.953; H 2.018 -1.843 0.388; H 2.604 0.689 1.187; H 0.945 1.316 3.234; H -0.660 -0.793 3.694; H -0.072 -2.710 1.876"}}], "notes_on_the_results": {"doubts": ["The methods disagree on the spin of PdCp2: the singlet is lower in B2GP-PLYP-D3(BJ), by up to 0.18 eV. The relaxed PdCp2 is taken as the triplet in every method.", "PdCp2⁺ keeps 1 imaginary mode, of up to 82i cm⁻¹, which pushing the atoms that way didn't remove.", "PdCp keeps 1 imaginary mode, of up to 122i cm⁻¹, which pushing the atoms that way didn't remove.", "In ωB97M-V, PdCp2 at the anion's structure is a mixture of spins (⟨S²⟩ is 0.67, against 0.00 for a pure singlet), and no energy is corrected for that.", "The run of PdCp2 at the anion's structure with spin–orbit coupling didn't converge in its own spin, so its values lack that shift."]}, "run_times": ["ωB97X-D3(BJ) relaxations of a neutral species, with its vibrations, and its single points in four functionals and with spin–orbit coupling, and its ions at that structure, its Hartree–Fock orbitals and its dipole in small fields, in PySCF (21 atoms): 1,272 s on 16 vCPUs (AMD EPYC).", "search over the ions' shapes, conformers and spins, with the learned potential OrbMol-v2, 3 runs (10 to 21 atoms): 28 to 194 s each on 4 vCPUs (AMD EPYC).", "ωB97X-D3(BJ) relaxations of a cation, with its vibrations, and its single points in four functionals and with spin–orbit coupling, in PySCF (21 atoms): 1,648 s on 16 vCPUs (AMD EPYC).", "ωB97X-D3(BJ) relaxations of an anion, with its vibrations, and its single points in four functionals and with spin–orbit coupling, in PySCF (21 atoms): 2,934 s on 16 vCPUs (Intel Xeon).", "ωB97X-D3(BJ) relaxations of a neutral species, with its vibrations, and its single points in four functionals and with spin–orbit coupling, and its ions at that structure, its Hartree–Fock orbitals and its dipole in small fields, in PySCF (11 atoms): 1,752 s on 8 vCPUs (AMD EPYC).", "ωB97X-D3(BJ) relaxations of a cation, with its vibrations, and its single points in four functionals and with spin–orbit coupling, in PySCF (11 atoms): 1,054 s on 8 vCPUs (AMD EPYC).", "ωB97X-D3(BJ) relaxations of an anion, with its vibrations, and its single points in four functionals and with spin–orbit coupling, in PySCF (11 atoms): 1,539 s on 8 vCPUs (AMD EPYC).", "ωB97X-D3(BJ) relaxations of a neutral species, with its vibrations, and its single points in four functionals and with spin–orbit coupling, and its ions at that structure, its Hartree–Fock orbitals and its dipole in small fields, in PySCF (10 atoms): 519 s on 4 vCPUs (AMD EPYC).", "ωB97X-D3(BJ) relaxations of a cation, with its vibrations, and its single points in four functionals and with spin–orbit coupling, in PySCF (10 atoms): 537 s on 4 vCPUs (AMD EPYC).", "ωB97X-D3(BJ) relaxations of an anion, with its vibrations, and its single points in four functionals and with spin–orbit coupling, in PySCF (10 atoms): 441 s on 4 vCPUs (AMD EPYC).", "a repeat of two charges' ωB97M-V single points, for the orbital between them, in PySCF (21 atoms): 200 s on 16 vCPUs (AMD EPYC)."]}